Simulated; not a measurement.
{"conductor": "CuAl2 (θ phase)", "grain_boundary": "asymmetric 31° boundary (-5 -3 4)/(-3 2 1)", "guest": "H", "series": ["3.63 guests per nm² at the asymmetric 31° boundary (-5 -3 4)/(-3 2 1) of CuAl2 (θ phase)"], "method_of_the_energies": "Plane-wave PAW DFT in our DFT code, at 0 K, without vibrations or spin–orbit coupling. The periodic cell has 242 atoms, and two boundaries about 15 Å apart, which an inversion makes alike. r²SCAN relaxed its atoms (to 0.015 eV/Å, on a coarser mesh, and without the program's test for saddles) and its third vector. The energies are single points on a mesh of 18 k-points in the whole zone, in a single layer along the normal, with a Gaussian smearing of 0.15 eV extrapolated to none, and with the search for lower electronic states on. Those in PBEsol and RPBE are on r²SCAN's structures, scaled evenly to each method's own bulk volume. The plane waves fade out smoothly around 540 eV in r²SCAN, 510 eV in PBEsol and 510 eV in RPBE. The segregation energy is the mean cost of moving a guest to the boundary from the perfect crystal, so a negative one favours the boundary. In the perfect crystal the guest is taken as an added atom, and has the lowest of 3 forms that r²SCAN relaxed, in holes that a learned potential proposed. That cell is fixed, and has 144 sites and 66 k-points. Any of the host's formula units that are gained or lost count at the bulk's energy. The clean boundary has the same cutoffs and k-points.", "method_of_the_resistance": "Landauer transmission at zero bias between two semi-infinite perfect crystals, from plane-wave PAW DFT in our DFT code, in r²SCAN, PBEsol and LAK (the meta-GGA of Lebeda, Aschebrock and Kümmel), all on one structure. The junction's potential comes from a slab of 349 atoms, with about 15 Å or more of each crystal, k-points that span 38 Å or more, a Gaussian smearing of 0.1 eV and no search for lower electronic states. Each crystal's potential comes from a bulk run of its own. The plane waves fade out smoothly around 540 eV in r²SCAN, 510 eV in PBEsol and 570 eV in LAK. The conductance per area, G, is averaged over the electrons' energies at 300 K, with the atoms at rest, and is summed over 42 inequivalent k-points in r²SCAN, on a fixed mesh of 10×8. With G₁ and G₂ the perfect crystals' ballistic conductances, the specific resistance is 1/G − (1/G₁ + 1/G₂)/2, a formula that takes the arriving electrons' directions to be randomised. 1 fΩ m² is 10⁻¹⁵ Ω m². The junction is one boundary of the periodic cell, cut midway to the next on each side, and not relaxed again. The program's second, refined self-consistent run was left out.", "structure_found_by": "The clean boundary is the lowest that r²SCAN relaxed after a search on learned potentials. Each of its repeats was given 4 guests. 4 independent searches, and one more from their best, made 15,635 trials on the learned NEP89 and PET-MAD-XS, many with annealing, that varied the guests' places and the host's atoms. The learned PET-MAD ranked the best, and another learned potential annealed the lowest again. r²SCAN relaxed 19 candidates, and this is the lowest that ended soundly, as the relaxation's mesh ranked them. No larger repeat was tried, and the search kept the boundary to a layer about 10 Å thick. The host could rebuild, so the added resistance includes any change of the host's own form, and the segregation energy any gain that the clean boundary's search had missed.", "tests": "For three lone O and C atoms at such boundaries in Ru and Cu, finer meshes at the boundary changed the segregation energy by at most 0.025 eV (2.5%). A finer sum over k-points, with 15 Å of each crystal in place of 11, changed the added resistance by at most 3% of itself. Thicker grains weren't tested with a guest. Without one, grains about 1.7 times as thick changed the resistance by 7% in MoSi2, by 4% in Cu and by under 2% in seven other conductors. On 15 ordered grain boundaries in 11 conductors, 25 Å of each crystal in the slab changed the resistance by at most 0.5%. As a second code, SIESTA with TBtrans repeated 21 of our smaller general boundaries and faults in PBEsol, on the same structures and by the same formula. Of those, 9 had guests, and all were drawn at random. Our DFT code's whole resistance differed from SIESTA's by a median 0.9%, and by at most 19%.", "lab_check": "We found no usable measurement of what a known amount of an impurity adds to a boundary's resistance. On elemental metals' clean boundaries this method missed its lab check, as in earlier studies, since real polycrystals resisted up to several times as much. These energies haven't been compared with measurements.", "geometry": {"chosen": "At random, from the boundaries with unlike planes on the two sides that fit a small periodic cell, are turned by over 15° and lie over 10° from a symmetric one. It stands for a general boundary, but isn't a draw from a real film's.", "lower grain": {"plane": "(-5 -3 4)", "along_x": "[1 -3 -1]"}, "upper grain": {"plane": "(-3 2 1)", "along_x": "[-1 -1 -1]"}, "disorientation_deg": 31, "that_smallest_equivalent_rotation's_axis_from_the_boundary's_normal_deg": 90, "largest_strain_of_either_grain_in_the_plane_percent": 0.4, "r²SCAN_lattice_constants_A": [6.001, 6.001, 4.8]}, "guests_per_nm2": 3.63, "segregation_energy_eV": {"r²SCAN": -0.19, "PBEsol": -0.17, "RPBE": -0.12}, "resistance": {"r²SCAN": {"specific_resistance_fOhm_m2": 1.18, "conductance_per_fOhm_m2": 0.4465, "perfect_crystal's_ballistic_conductance_per_fOhm_m2": {"lower grain": 0.962, "upper grain": 0.933}, "percent_of_channels_reflected": {"lower grain": 53.6, "upper grain": 52.1}, "percent_that_must_reflect_for_want_of_a_channel_at_the_same_wavevector_of_this_cell": {"lower grain": 7.0, "upper grain": 4.0}, "change_in_the_resistance_on_every_other_k_point_percent": -0.2}, "PBEsol": {"specific_resistance_fOhm_m2": 1.1, "conductance_per_fOhm_m2": 0.4717, "perfect_crystal's_ballistic_conductance_per_fOhm_m2": {"lower grain": 0.995, "upper grain": 0.964}, "percent_of_channels_reflected": {"lower grain": 52.6, "upper grain": 51.1}, "percent_that_must_reflect_for_want_of_a_channel_at_the_same_wavevector_of_this_cell": {"lower grain": 6.0, "upper grain": 3.0}, "change_in_the_resistance_on_every_other_k_point_percent": 1.5}, "LAK": {"specific_resistance_fOhm_m2": 1.23, "conductance_per_fOhm_m2": 0.4341, "perfect_crystal's_ballistic_conductance_per_fOhm_m2": {"lower grain": 0.944, "upper grain": 0.915}, "percent_of_channels_reflected": {"lower grain": 54.0, "upper grain": 52.6}, "percent_that_must_reflect_for_want_of_a_channel_at_the_same_wavevector_of_this_cell": {"lower grain": 7.0, "upper grain": 4.0}, "change_in_the_resistance_on_every_other_k_point_percent": -0.4}}, "its_range_across_methods_as_percent_of_their_mean": 11.0, "resistivity_that_one_such_boundary_across_a_line_every_10_nm_would_add_uOhm_cm": {"r²SCAN": 11.8, "PBEsol": 11.0, "LAK": 12.3}, "the_clean_boundary": {"r²SCAN_energy_J_m2": 0.49, "specific_resistance_fOhm_m2": {"r²SCAN": 0.999, "PBEsol": 0.932, "LAK": 1.03}}, "added_resistance": {"fOhm_m2": {"r²SCAN": 0.184, "PBEsol": 0.167, "LAK": 0.193}, "as_percent_of_the_clean": {"r²SCAN": 18.5, "PBEsol": 18.0, "LAK": 18.7}, "agreement": "Every method has the resistance rise.", "fOhm_m2_on_every_other_k_point": {"r²SCAN": 0.176, "PBEsol": 0.167, "LAK": 0.184}}, "the_boundary": {"about": "In r²SCAN, against the perfect crystal with as many atoms. An atom is disturbed if its dozen or so nearest neighbours lie, as a root mean square, over 0.24 Å from their places on either side, where one of the wrong element counts as missing. Those counts, the distances and the holes are of the host's atoms alone. A guest's neighbours reach to 1.25 times its shortest bond to another element, allowing for the atoms' sizes.", "guests": [{"height_over_the_boundary's_plane_A": 0.8, "neighbours_A": [["Al", 1.79], ["Al", 1.94], ["Al", 2.0]], "Voronoi_volume_A3": 10.6}, {"height_over_the_boundary's_plane_A": -2.1, "neighbours_A": [["Al", 1.7], ["Al", 1.78]], "Voronoi_volume_A3": 11.6}, {"height_over_the_boundary's_plane_A": -3.6, "neighbours_A": [["Al", 1.66], ["Al", 1.68]], "Voronoi_volume_A3": 10.7}, {"height_over_the_boundary's_plane_A": -0.3, "neighbours_A": [["Al", 1.68], ["Al", 1.73]], "Voronoi_volume_A3": 11.9}], "the_guest_in_the_bulk": {"sort": "an added atom", "neighbours_A": [["Al", 1.64], ["Al", 1.64]], "Voronoi_volume_A3": 11.4}, "with_the_guests": {"repeat's_area_A2": 110.3, "excess_volume_A3_per_A2": 0.14, "disturbed_atoms_per_nm2": 46.2, "thickness_of_their_layer_A": 8.3, "change_in_pairs_within_2.96_A_per_nm2": {"Al–Al": 11.8, "Al–Cu": -2.7, "Cu–Cu": -0.9}, "shortest_distances_A": {"Al–Al": {"here": 2.64, "in_the_bulk": 2.7}, "Al–Cu": {"here": 2.34, "in_the_bulk": 2.56}, "Cu–Cu": {"here": 2.38, "in_the_bulk": 2.4}}, "roomiest_hole's_distance_to_its_atoms_A": {"here": 2.22, "in_the_bulk": 1.85}}, "clean": {"repeat's_area_A2": 110.3, "excess_volume_A3_per_A2": 0.05, "disturbed_atoms_per_nm2": 42.6, "thickness_of_their_layer_A": 7.5, "change_in_pairs_within_2.96_A_per_nm2": {"Al–Al": 19.9, "Al–Cu": -2.7, "Cu–Cu": -0.9}, "shortest_distances_A": {"Al–Al": {"here": 2.62, "in_the_bulk": 2.7}, "Al–Cu": {"here": 2.34, "in_the_bulk": 2.56}, "Cu–Cu": {"here": 2.35, "in_the_bulk": 2.4}}, "roomiest_hole's_distance_to_its_atoms_A": {"here": 2.13, "in_the_bulk": 1.85}}}, "structure": {"repeat_in_the_plane_A": [[9.7691, 0.0, 0.0], [3.799, 11.289, 0.0]], "lower_crystal": {"fills_the_heights_below_A": 0.0, "vectors_A": [[-9.7691, 0.0, 0.0], [-3.799, -11.289, 0.0], [3.1029, 3.6834, 0.7826]], "atoms_A": [["Cu", 10.455, 4.427, 2.738], ["Cu", 9.874, 6.146, 4.306], ["Al", 7.407, 4.382, -0.218], ["Al", 11.671, 6.669, 2.565], ["Al", 10.498, 5.018, 0.249], ["Al", 8.58, 6.032, 2.099]]}, "atoms_between_A": [["Al", 6.17, 6.906, 0.215], ["Al", 10.502, 5.028, 0.268], ["Cu", 4.943, 4.659, 0.379], ["Cu", 11.71, 10.303, 0.393], ["Al", 6.183, 9.97, 0.528], ["Al", 10.505, 8.068, 0.554], ["Al", 3.818, 8.705, 1.007], ["Al", 9.267, 10.6, 1.016], ["Cu", 8.046, 8.379, 1.177], ["Cu", 1.248, 2.713, 1.181], ["Al", 5.493, 2.344, 1.312], ["Al", 9.815, 0.462, 1.319], ["Al", 8.564, 3.004, 1.768], ["Al", 3.154, 1.085, 1.79], ["Cu", 4.356, 6.395, 1.935], ["Cu", 7.369, 0.742, 1.98], ["Al", 8.594, 6.078, 2.099], ["Al", 3.134, 4.167, 2.113], ["Al", 6.249, 4.794, 2.554], ["Al", 11.646, 6.678, 2.568], ["Cu", 7.466, 10.097, 2.766], ["Cu", 10.444, 4.451, 2.783], ["Al", 6.217, 7.886, 2.865], ["Al", 11.639, 9.685, 2.867], ["Al", 4.996, 10.358, 3.317], ["Al", 9.292, 8.493, 3.417], ["Cu", 3.757, 8.143, 3.489], ["Cu", 6.781, 2.487, 3.532], ["Al", 1.407, 2.233, 3.614], ["Al", 5.544, 0.223, 3.735], ["Al", 4.306, 2.717, 4.021], ["Al", 8.426, 0.727, 4.236], ["H", 9.715, 1.776, 4.302], ["Cu", 9.813, 6.198, 4.332], ["Cu", 3.047, 0.533, 4.34], ["Al", 4.248, 5.795, 4.353], ["Al", 8.594, 3.987, 4.41], ["Al", 7.378, 6.506, 4.84], ["Cu", 6.212, 4.249, 5.052], ["Cu", 12.98, 9.906, 5.111], ["Al", 1.835, 4.628, 5.118], ["Al", 11.632, 7.769, 5.154], ["Al", 7.438, 9.561, 5.287], ["Al", 5.096, 8.283, 5.641], ["H", 9.227, 3.28, 5.821], ["Al", 10.491, 10.217, 5.899], ["Cu", 9.248, 7.984, 5.947], ["Cu", 2.378, 2.279, 5.958], ["Al", 1.205, 0.065, 5.999], ["Al", 6.682, 1.891, 6.003], ["Al", 4.188, 3.858, 6.395], ["Cu", 5.561, 6.036, 6.478], ["Al", 4.315, 0.718, 6.504], ["Al", 9.334, 5.641, 6.754], ["Cu", 8.563, 0.364, 6.93], ["Al", 3.195, 6.365, 6.952], ["Al", 9.984, 2.421, 7.187], ["Al", 3.21, 9.196, 7.47], ["Al", 7.334, 7.666, 7.486], ["H", 5.463, 10.801, 7.572], ["Cu", 8.632, 9.84, 7.587], ["Al", 6.725, 4.504, 7.9], ["Al", 10.735, 7.727, 7.909], ["Cu", 5.354, 2.389, 8.041], ["Al", 1.63, 4.605, 8.16], ["Cu", 5.006, 7.56, 8.248], ["Al", 2.855, 2.223, 8.524], ["Al", 7.691, 2.067, 8.671], ["Cu", 4.156, 4.551, 8.69], ["Al", 10.919, 10.403, 8.691], ["H", 1.073, 1.481, 8.726], ["Cu", 9.018, 4.226, 8.727], ["Al", 6.413, 10.051, 8.74], ["Al", 9.733, 0.239, 9.383], ["Al", 4.811, 0.374, 9.403], ["Cu", 2.823, 6.425, 9.512], ["Cu", 7.736, 6.238, 9.536], ["Al", 8.84, 8.538, 9.777], ["Al", 3.956, 8.618, 10.049], ["Al", 10.143, 6.023, 10.258], ["Cu", 11.289, 8.349, 10.312], ["Cu", 6.436, 8.192, 10.336], ["Al", 5.282, 5.992, 10.375], ["Al", 5.288, 3.023, 10.457], ["Al", 10.169, 3.044, 10.543], ["Al", 2.792, 4.297, 10.912], ["Al", 7.656, 4.21, 10.964], ["Cu", 5.315, 10.315, 11.058], ["Cu", 10.128, 10.305, 11.085], ["Al", 2.696, 1.262, 11.102], ["Al", 7.589, 1.231, 11.209], ["Al", 7.677, 9.956, 11.832], ["Cu", 10.04, 0.922, 11.856], ["Cu", 5.124, 0.905, 11.886], ["Al", 12.516, 10.041, 11.941], ["Al", 7.72, 6.852, 12.035], ["Al", 2.811, 6.907, 12.036], ["Al", 10.054, 8.167, 12.543], ["Al", 5.204, 8.149, 12.564], ["Cu", 3.952, 2.843, 12.646], ["Cu", 8.854, 2.841, 12.725], ["Al", 10.104, 5.055, 12.767], ["Al", 5.217, 5.032, 12.832], ["Al", 6.396, 2.549, 13.407], ["Al", 1.524, 2.542, 13.419], ["Cu", 2.769, 4.779, 13.46], ["Cu", 7.656, 4.777, 13.48], ["Al", 5.324, 10.796, 13.593], ["Al", 10.198, 10.799, 13.614], ["Al", 3.882, 0.736, 14.105], ["Al", 8.777, 0.734, 14.119], ["Cu", 11.348, 6.728, 14.226], ["Cu", 6.468, 6.721, 14.261], ["Al", 7.722, 8.949, 14.319], ["Al", 12.607, 8.945, 14.351], ["Al", 8.907, 6.453, 14.93], ["Al", 4.023, 6.444, 14.946], ["Cu", 5.285, 8.677, 15.022], ["Cu", 10.155, 8.669, 15.022], ["Al", 4.041, 3.373, 15.154], ["Al", 8.922, 3.376, 15.188]], "upper_crystal": {"fills_the_heights_above_A": 15.425, "vectors_A": [[-4.8846, 0.0, 0.0], [1.0856, -11.289, 0.0], [-2.3837, 3.8727, 1.57]], "atoms_A": [["Cu", 11.348, 6.733, 14.248], ["Cu", 10.159, 8.672, 15.031], ["Al", 8.926, 3.38, 15.175], ["Al", 10.08, 8.153, 12.534], ["Al", 10.099, 5.087, 12.75], ["Al", 8.907, 6.446, 14.96]]}}, "run_times": ["search for the boundary's low forms, on the learned potentials NEP89, PET-MAD-XS and PET-MAD, 5 runs: 5,618 to 6,011 s each on 32 vCPUs (AMD EPYC, Intel Xeon).", "anneals by molecular dynamics, and relaxations with a learned potential, and not DFT (242 atoms): 588 s on one shared H100.", "r²SCAN relaxation of a form of the boundary, in our DFT code, 19 runs (242 atoms): 13 to 18 s each on one H100.", "r²SCAN single points of the grains' perfect crystals, in our DFT code (6 atoms): 6 s on one H200.", "r²SCAN relaxation of the clean boundary, in our DFT code (234 atoms): 15 s on one H200.", "relaxations of the guest in the perfect crystal's holes, on the learned potential PET-MAD (145 atoms): 112 s on 32 vCPUs (AMD EPYC).", "r²SCAN relaxation of the guest in the perfect crystal, in our DFT code, 3 runs (145 atoms): 9 to 10 s each on one H100.", "r²SCAN single point of the perfect supercell, in our DFT code, 2 runs (144 atoms): 9 to 60 s each on one H200.", "r²SCAN single point of the guest in the perfect crystal, in our DFT code (145 atoms): 57 s on one H100.", "PBEsol relaxation of the bulk, in our DFT code (6 atoms): 36 s on 16 vCPUs (AMD EPYC).", "PBEsol single point of the guest in the perfect crystal, in our DFT code (145 atoms): 33 s on one H100.", "PBEsol single point of the perfect supercell, in our DFT code (144 atoms): 23 s on one H200.", "RPBE relaxation of the bulk, in our DFT code (6 atoms): 35 s on 16 vCPUs (AMD EPYC).", "RPBE single point of the guest in the perfect crystal, in our DFT code (145 atoms): 35 s on one H100.", "RPBE single point of the perfect supercell, in our DFT code (144 atoms): 26 s on one H200.", "r²SCAN single point of the bicrystal with its guests, in our DFT code (242 atoms): 47 s on one H100.", "r²SCAN single points of the grains' perfect crystals, in our DFT code (6 atoms): 16 s on one H100.", "PBEsol single point of the bicrystal with its guests, in our DFT code (242 atoms): 26 s on one H100.", "PBEsol single points of the grains' perfect crystals, in our DFT code (6 atoms): 13 s on one H100.", "RPBE single point of the bicrystal with its guests, in our DFT code (242 atoms): 35 s on one H100.", "RPBE single points of the grains' perfect crystals, in our DFT code (6 atoms): 15 s on one H100.", "r²SCAN single point of the bicrystal, in our DFT code (234 atoms): 45 s on one H100.", "PBEsol single point of the bicrystal, in our DFT code (234 atoms): 30 s on one H100.", "RPBE single point of the bicrystal, in our DFT code (234 atoms): 33 s on one H100.", "r²SCAN transmission in our DFT code, 2 runs (345 to 349 atoms): 157 to 159 s each on one H100.", "PBEsol transmission in our DFT code, 2 runs (345 to 349 atoms): 129 to 131 s each on one H100.", "LAK transmission in our DFT code, 2 runs (345 to 349 atoms): 161 to 176 s each on one H100.", "r²SCAN relaxation of the boundary with its guests taken out again, in our DFT code (234 atoms): 13 s on one H100."]}